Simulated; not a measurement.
{"formula": "PbHfO3", "space_group": "Pbam", "property": "the elastic constants, and the bulk, shear and Young's moduli", "method": {"name": "small strains, starting from the crystal as relaxed in optB88-vdW", "program": "VASP 6.6.1", "run_in": "optB88-vdW", "as_run": ["VASP strained the relaxed crystal, in optB88-vdW."], "in_general": "The cell is strained slightly along each independent direction, its atoms are relaxed, and the elastic constants are read from the stresses, in the ground state's own method and magnetic order. The moduli are Hill's means for a dense polycrystal at 0 K. They say how a perfect crystal gives at first, and nothing of when it yields or breaks. Our DFT code, VASP or ABINIT gives the forces and stresses, and our own scripts fit the constants to them. Outside our DFT code they also relax the atoms, and they correct VASP's stress for its cutoff."}, "notes": ["VASP strained the relaxed crystal, in optB88-vdW."], "values": {"bulk_modulus_in_GPa": 135, "shear_modulus_in_GPa": 77, "Young's_modulus_in_GPa": 194}, "structure": {"cell": {"a": 5.873, "b": 11.779, "c": 8.226}, "sites": [["Pb", "4g", 0.2161, 0.1287, 0], ["Pb", "4h", 0.213, 0.1226, 0.5], ["Hf", "8i", 0.2443, 0.3754, 0.2504], ["O", "4e", 0, 0, 0.2941], ["O", "4f", 0, 0.5, 0.273], ["O", "4g", 0.2103, 0.9053, 0], ["O", "4h", 0.2329, 0.8439, 0.5], ["O", "8i", 0.0239, 0.241, 0.2186]], "relaxed_in": "optB88-vdW", "starting_structure": "a measured one from the Crystallography Open Database"}, "notes_on_the_results": {"notes": ["Elastic constants in GPa (atoms relaxed under strains of about 1%, x along a and y in the plane of a and b): C₁₁ = 213, C₁₂ = 91.4, C₁₃ = 61.6, C₂₂ = 264, C₂₃ = 90.5, C₃₃ = 258, C₄₄ = 73.2, C₅₅ = 67.2, C₆₆ = 84.0.", "A polycrystal, by Hill's mean: bulk modulus 135 GPa, shear modulus 77.0 GPa, Young's modulus 194 GPa, Poisson's ratio 0.26."]}, "run_times": {"this_calculation": ["The learned potential PET-OMat, finite-difference Hessian to precondition DFT's relaxation, 7 runs (40 atoms): 13 to 16 s each on 4 vCPUs, summing to 1.7 min.", "VASP, optB88-vdW relaxation in a fixed cell for the elastic constants, 7 runs (40 atoms, 36 k-points): from 14 min (3 steps) to 68 min (7 steps) on 32 vCPUs (AMD EPYC), summing to 3.2 h.", "Together these used 102 vCPU-hours."]}}